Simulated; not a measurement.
{"formula": "Sr4AuGa", "space_group": "C2/c", "property": "Bader charges", "method": {"name": "r²SCAN, with Bader's analysis of the density", "program": "our DFT code", "known_error": "In our tests on over 100 crystals, our DFT code's and VASP's mean charges of an element differed by 0.01 e in the median, and by about 0.3 e at most, in perchlorates, where our DFT code's match a calculation with all the electrons."}, "notes": ["Sites are numbered by element in the order of the structure's list, and are given only where an element's atoms differ by 0.05 e or more.", "A Bader charge is not an oxidation state: in a salt it's usually smaller, and in an alloy it also counts how the atoms share the space.", "Our own script averages the atoms' charges, and gives any maximum of the density on a bond between two like atoms of a non-metal or metalloid to those atoms.", "Electrons between the atoms, as in an electride, count as an atom's unless the density has a maximum there.", "The values leave out spin–orbit coupling."], "structure": {"cell": {"a": 10.19, "b": 14.881, "c": 7.411, "beta": 125.62}, "sites": [["Sr", "8f", 0.1266, 0.1817, 0.0922], ["Sr", "8f", 0.199, 0.4447, 0.2613], ["Au", "4e", 0, 0.0041, 0.25], ["Ga", "4e", 0, 0.6344, 0.25]], "relaxed_in": "r²SCAN", "starting_structure": "a calculated one from the Alexandria database"}, "values": {"mean_charges_e": {"Sr": 1.14, "Au": -1.97, "Ga": -2.58}, "charges_of_unlike_sites_e": {"Sr1": 1.18, "Sr2": 1.1}, "mean_basin_volumes_Å3": {"Sr": 28.5, "Au": 50.4, "Ga": 64.0}}, "ground_state": {"method": "r²SCAN", "program": "our DFT code", "energy_above_hull_meV_per_atom": 55, "magnetic_order": "none"}, "run_times": {"this_property": ["Our DFT code, r²SCAN single point with Bader charges (12 atoms, 224 k-points): 37 s on 16 vCPUs (AMD EPYC)."]}}